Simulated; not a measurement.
{"formula": "La3Ti2TaO11", "space_group": "Pmc2_1", "property": "spin–orbit splittings at the band edges", "method": {"name": "r²SCAN with spin–orbit coupling", "program": "dft", "known_error": "In our tests on 11 semiconductors with no atom heavier than tellurium, r²SCAN's split-off energies were typically 5% under the measured ones (in Carrier and Wei, arXiv:cond-mat/0403409), while its gaps are usually too narrow, and its spin splittings have had only one test against measurement (Sakano et al., arXiv:1205.3005)."}, "notes": ["The bands, and so the gap, were made self-consistent with spin–orbit coupling, with no atom moved.", "Coordinates of k are in the reciprocal axes of the conventional cell.", "The remaining notes are on the crystal's structure and ground state.", "In a wide-gap oxide of Ti, V, Nb, Ta, Mo or W, the gap in r²SCAN is typically 0 to 15% below the measured edge of absorption, by our tests."], "structure": {"cell": {"a": 3.928, "b": 20.165, "c": 5.601}, "sites": [["La", "2a", 0, 0.0663, 0], ["La", "2a", 0, 0.2564, 0.4187], ["La", "2b", 0.5, 0.3749, 0.9068], ["Ti", "2b", 0.5, 0.077, 0.4987], ["Ti", "2b", 0.5, 0.2061, -0.0382], ["Ta", "2a", 0, 0.4375, 0.4509], ["O", "2a", 0, 0.0631, 0.5296], ["O", "2a", 0, 0.1943, 0.0025], ["O", "2a", 0, 0.3545, 0.6584], ["O", "2a", 0, 0.3806, 0.1817], ["O", "2a", 0, 0.4775, 0.7956], ["O", "2b", 0.5, 0.0143, 0.2392], ["O", "2b", 0.5, 0.1167, 0.8191], ["O", "2b", 0.5, 0.1485, 0.312], ["O", "2b", 0.5, 0.2562, 0.6978], ["O", "2b", 0.5, 0.2783, 0.1752], ["O", "2b", 0.5, 0.4364, 0.4844]], "relaxed_in": "r²SCAN", "starting_structure": "a calculated one from the Materials Project"}, "values": {"r²SCAN_gap_without_the_coupling_eV": 3.3, "r²SCAN_gap_with_the_coupling_eV": 3.29, "valence_top_at": "near k = (0.5, 0.04, 0.35)", "conduction_bottom_at": "near k = (0, 0.17, 0)", "valence_spin_splitting_meV": 0, "conduction_spin_splitting_meV": 0, "conduction_spin_splitting_coefficient_α_eV_Å": "under 0.05"}, "ground_state": {"method": "r²SCAN", "program": "dft", "energy_above_hull_meV_per_atom": 7, "magnetic_order": "none"}, "notes_on_the_results": {"notes": ["Without the coupling, neither edge is a threefold level that lies clear of the other bands, so no split-off energy is given.", "Spins at the valence edge: the band's two branches lie within 1 meV of each other. The edge lies 0.164 Å⁻¹ from the zone-boundary point k = (0.5, 0, 0.5), where time reversal makes them meet, and 25 meV higher than the band there. That is more than the splitting, so the edge has been moved by something else, and no linear coefficient describes it.", "Spins at the conduction edge: the band's two branches lie within 1 meV of each other. Near Γ they have no splitting that is linear in k, or one with a coefficient under 0.05 eV Å. The fit gives about 0.019, which is too small to be resolved here."]}, "run_times": {"this_property": ["r²SCAN+SOC single point with band energies (34 atoms, 20 k-points, with a search for the band edges over many further k-points): 3.4 min on 16 vCPUs (AMD EPYC)."]}}